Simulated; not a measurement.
{"material": "amorphous Al₀.₆Dy₀.₄O₁.₅ on 4H-SiC", "family": "amorphous insulators on GaN and silicon carbide", "design": {"channel": "4H-SiC", "host": "Al", "guest": "Dy", "share": 0.4, "nitrogen": 0}, "what": "one cell of amorphous Al₀.₆Dy₀.₄O₁.₅", "formula": "Al26Dy18O66", "method": "Quenched from the melt with the learned potential PET-MAD, which also gave the vibrations, and relaxed with its cell in r²SCAN (our DFT code). The gap with vibrations is from one snapshot, so its difference from the gap at rest is noisy. A gap is at Γ. It passes over one filled level for every 20 anions, and up to as many empty ones that are spread over fewer than ten atoms. The optical permittivity is from r²SCAN in VASP.", "check_against_measurements": {"summary": "Barriers for holes were compared with 18 photoemission values from three groups, mostly of simple oxides on GaN. A change of insulator within one group's values was 0.63 eV off, against 1.03 eV for predicting no change, but among the metal oxides alone it was hardly better than predicting no change. Barriers for electrons failed the same check (1.6 eV off, no better than no change), and oxynitrides, the interface's own dipole and the other properties are unchecked.", "properties": {"barrier for holes": {"bar": "missed, with an error in a change of 0.63 eV, where 0.5 was allowed and predicting no change gives 1.03", "least_change_taken_as_resolved": "0.65 eV"}}, "failed": {"barrier for electrons": "an error in a change of 1.63 eV, against a bar of 0.50 and 1.60 for predicting no change"}}, "known_limit": "Against 12 measured cases on GaN and SiC, ten of this method's conduction edges were within about 0.8 eV, as often high as low. MgO's was about 3 eV too low, and that of an oxide of Al and Ti 1.5 eV too high. So a change in the barrier for electrons between insulators was no better than predicting none. Where our DFT code holds a lanthanide's 4f shell in the core, it uses pslibrary's PAW files with an added f projector. That projector was set by agreement with VASP, so a repeat in VASP isn't wholly independent.", "caveats": ["The learned potential treated Dy as Y. DFT has Dy with its 4f shell in the core, so the edges leave out any 4f levels.", "By our own rule, a cell is partly crystallised if its cations' strongest Bragg peak is over half a perfect crystal's. Glassy ones have 0.15 to 0.4 of it, and some lie between.", "The hybrid's gaps of these glasses can miss those of real films by about 2 eV either way. Silica's is 9.9 eV against a measured 8.9 (Afanas'ev and Stesmans, 2000), and MgO's barriers on GaN are 2.3 eV for holes and 0.1 for electrons, against a measured 1.2 and 2.8 (Supardan and colleagues, 2019)."], "quench_ps": 13.8, "partly_crystallised": false, "density_g_cm3": 5.578, "optical_permittivity_zz": 3.214, "gap_ev": {"r2scan": 4.34, "hse06": 5.378, "dielectric_dependent_pbe0": 6.698, "dielectric_dependent_pbe0_with_vibrations": 6.522}, "cations": {"Al": {"anions_around": 4.385, "median_bond_angstrom": 1.791}, "Dy": {"anions_around": 6.722, "median_bond_angstrom": 2.315}}, "largest_force_left_ev_angstrom": 0.014, "structure_from_learned_potential": {"lattice_angstrom": [[11.247, 0.0, 0.0], [0.0, 11.247, 0.0], [0.0, 0.0, 11.247]], "sites_fractional": [["O", 0.2284, 0.9164, 0.3576], ["Dy", 0.4744, 0.6393, 0.2915], ["O", 0.7889, 0.7726, 0.5439], ["O", 0.9632, 0.5178, 0.3078], ["O", 0.4255, 0.5502, 0.8201], ["Dy", 0.1692, 0.2452, 0.6313], ["Dy", 0.3555, 0.1983, 0.8881], ["Dy", 0.287, 0.9219, 0.0049], ["Al", 0.768, 0.1095, 0.3923], ["O", 0.8022, 0.5662, 0.1106], ["Al", 0.0743, 0.5795, 0.3939], ["O", 0.6055, 0.7158, 0.1335], ["O", 0.683, 0.1129, 0.9234], ["O", 0.5867, 0.8329, 0.7113], ["O", 0.6456, 0.3975, 0.8488], ["O", 0.3175, 0.5621, 0.6237], ["Al", 0.0769, 0.5577, 0.9167], ["O", 0.9284, 0.0081, 0.9177], ["Dy", 0.432, 0.7129, 0.7087], ["O", 0.1316, 0.9373, 0.8284], ["Al", 0.8629, 0.8632, 0.4323], ["Al", 0.3168, 0.2173, 0.1587], ["Al", 0.9802, 0.0874, 0.4975], ["O", 0.4417, 0.2672, 0.0687], ["O", 0.0543, 0.6443, 0.5324], ["O", 0.1382, 0.191, 0.8395], ["O", 0.5708, 0.9303, 0.245], ["Al", 0.6876, 0.6519, 0.5235], ["O", 0.9079, 0.5675, 0.8952], ["O", 0.9836, 0.1061, 0.6772], ["Dy", 0.5016, 0.3132, 0.3937], ["Al", 0.2548, 0.9542, 0.727], ["O", 0.0278, 0.4672, 0.0511], ["O", 0.9039, 0.8169, 0.29], ["O", 0.5697, 0.3254, 0.5741], ["Dy", 0.0988, 0.2848, 0.0127], ["O", 0.9173, 0.0767, 0.3451], ["Al", 0.7217, 0.2675, 0.9012], ["O", 0.6825, 0.631, 0.9042], ["O", 0.1189, 0.6981, 0.302], ["Al", 0.2253, 0.8023, 0.2501], ["O", 0.7333, 0.9577, 0.4227], ["O", 0.8793, 0.5271, 0.6768], ["O", 0.1369, 0.8839, 0.1379], ["Dy", 0.5765, 0.1153, 0.1604], ["Al", 0.3009, 0.544, 0.4706], ["Al", 0.5896, 0.8951, 0.3989], ["Al", 0.8242, 0.1264, 0.6785], ["O", 0.2844, 0.823, 0.6535], ["O", 0.9986, 0.1804, 0.1326], ["O", 0.8641, 0.3125, 0.9819], ["Dy", 0.769, 0.4722, 0.2846], ["O", 0.9878, 0.9268, 0.5083], ["Al", 0.4531, 0.2619, 0.6505], ["Al", 0.5499, 0.3813, 0.1016], ["O", 0.8374, 0.771, 0.7759], ["O", 0.1259, 0.4318, 0.6819], ["O", 0.3148, 0.6908, 0.4106], ["Dy", 0.3284, 0.6203, 0.9935], ["O", 0.3535, 0.0109, 0.8327], ["O", 0.8573, 0.3106, 0.2542], ["O", 0.2548, 0.1266, 0.0463], ["O", 0.8286, 0.1652, 0.527], ["Al", 0.2764, 0.4747, 0.749], ["Al", 0.8411, 0.2261, 0.1241], ["O", 0.6486, 0.1835, 0.3293], ["O", 0.497, 0.5073, 0.0302], ["O", 0.7476, 0.9981, 0.713], ["O", 0.5899, 0.7327, 0.4231], ["O", 0.6741, 0.2853, 0.0767], ["Dy", 0.3344, 0.0562, 0.4407], ["O", 0.1192, 0.6806, 0.0078], ["Al", 0.7327, 0.7088, 0.0356], ["Dy", 0.9843, 0.6731, 0.1641], ["O", 0.3458, 0.7468, 0.1605], ["O", 0.5772, 0.4348, 0.2445], ["Dy", 0.5587, 0.99, 0.8243], ["O", 0.66, 0.601, 0.6741], ["O", 0.2136, 0.4743, 0.9011], ["O", 0.5039, 0.168, 0.7623], ["Dy", 0.7277, 0.4049, 0.6423], ["Dy", 0.9704, 0.98, 0.1867], ["O", 0.4232, 0.4858, 0.3991], ["O", 0.2205, 0.0483, 0.6099], ["Al", 0.5636, 0.8627, 0.1042], ["O", 0.0829, 0.2027, 0.4617], ["Al", 0.7404, 0.8469, 0.6796], ["O", 0.4867, 0.9686, 0.4835], ["O", 0.1737, 0.4629, 0.4156], ["O", 0.0842, 0.6477, 0.7809], ["O", 0.7896, 0.2523, 0.7566], ["O", 0.8778, 0.7861, 0.0436], ["Al", 0.0325, 0.5583, 0.6628], ["Al", 0.7946, 0.6197, 0.7823], ["Dy", 0.0533, 0.3208, 0.3071], ["Al", 0.5654, 0.5243, 0.888], ["O", 0.7909, 0.0701, 0.1234], ["Al", 0.0406, 0.0672, 0.8196], ["O", 0.3585, 0.2357, 0.5263], ["Dy", 0.996, 0.7986, 0.884], ["O", 0.7232, 0.5136, 0.4627], ["O", 0.3357, 0.3268, 0.7389], ["O", 0.4744, 0.9776, 0.0391], ["Dy", 0.1611, 0.8115, 0.5073], ["Al", 0.7816, 0.0031, 0.9781], ["O", 0.2031, 0.3184, 0.1809], ["O", 0.3686, 0.7745, 0.8958], ["Al", 0.8762, 0.4687, 0.0102], ["O", 0.6791, 0.8807, 0.9879], ["O", 0.4019, 0.1671, 0.278]]}, "structure_after_r2scan": {"lattice_angstrom": [[11.128, 0.065, 0.166], [0.065, 11.045, 0.172], [0.166, 0.172, 11.347]], "sites_fractional": [["O", 0.2158, 0.9134, 0.3609], ["Dy", 0.4827, 0.6356, 0.2971], ["O", 0.7875, 0.7709, 0.5464], ["O", 0.9659, 0.5113, 0.3071], ["O", 0.4232, 0.5474, 0.8227], ["Dy", 0.1725, 0.2499, 0.623], ["Dy", 0.3595, 0.2051, 0.8866], ["Dy", 0.2786, 0.9249, 0.002], ["Al", 0.7696, 0.1111, 0.3925], ["O", 0.8051, 0.5738, 0.1106], ["Al", 0.0814, 0.5739, 0.3837], ["O", 0.6043, 0.7085, 0.1453], ["O", 0.6857, 0.1063, 0.9365], ["O", 0.5853, 0.8373, 0.714], ["O", 0.6463, 0.396, 0.8526], ["O", 0.317, 0.572, 0.6233], ["Al", 0.0756, 0.5639, 0.9073], ["O", 0.9259, 0.0124, 0.9123], ["Dy", 0.4371, 0.7141, 0.7111], ["O", 0.133, 0.9416, 0.8284], ["Al", 0.8665, 0.8607, 0.4347], ["Al", 0.3162, 0.2185, 0.1546], ["Al", 0.9831, 0.087, 0.5005], ["O", 0.4455, 0.2663, 0.0665], ["O", 0.0552, 0.6445, 0.519], ["O", 0.1386, 0.1966, 0.8348], ["O", 0.5571, 0.923, 0.2484], ["Al", 0.687, 0.6505, 0.5274], ["O", 0.9081, 0.5735, 0.8931], ["O", 0.9858, 0.1099, 0.6733], ["Dy", 0.5023, 0.3061, 0.3919], ["Al", 0.2589, 0.9585, 0.7269], ["O", 0.0281, 0.4744, 0.049], ["O", 0.9173, 0.81, 0.2973], ["O", 0.5787, 0.3142, 0.5664], ["Dy", 0.0982, 0.2874, 0.0088], ["O", 0.9234, 0.076, 0.3497], ["Al", 0.726, 0.2631, 0.9056], ["O", 0.6808, 0.6322, 0.908], ["O", 0.1383, 0.6686, 0.2685], ["Al", 0.2344, 0.7954, 0.258], ["O", 0.7333, 0.9549, 0.4176], ["O", 0.8767, 0.5293, 0.6771], ["O", 0.1406, 0.8778, 0.143], ["Dy", 0.5783, 0.1056, 0.1557], ["Al", 0.301, 0.5446, 0.4739], ["Al", 0.5868, 0.895, 0.3995], ["Al", 0.8245, 0.129, 0.6786], ["O", 0.2883, 0.8241, 0.6594], ["O", 0.999, 0.1814, 0.1364], ["O", 0.8694, 0.314, 0.9825], ["Dy", 0.7695, 0.4769, 0.2863], ["O", 0.9844, 0.9235, 0.5173], ["Al", 0.4594, 0.2546, 0.6475], ["Al", 0.5515, 0.381, 0.1037], ["O", 0.8337, 0.7745, 0.7733], ["O", 0.1258, 0.4349, 0.681], ["O", 0.3083, 0.6939, 0.4012], ["Dy", 0.3251, 0.6174, 0.9924], ["O", 0.3539, 0.0172, 0.8296], ["O", 0.8507, 0.3083, 0.2551], ["O", 0.2499, 0.1323, 0.0444], ["O", 0.8271, 0.1661, 0.5261], ["Al", 0.2752, 0.4759, 0.7451], ["Al", 0.838, 0.2245, 0.1262], ["O", 0.6467, 0.1764, 0.3244], ["O", 0.4941, 0.5087, 0.0317], ["O", 0.7437, 0.0021, 0.7125], ["O", 0.5879, 0.7304, 0.429], ["O", 0.6783, 0.2844, 0.0791], ["Dy", 0.3273, 0.0551, 0.4354], ["O", 0.118, 0.69, 0.9923], ["Al", 0.7242, 0.717, 0.0373], ["Dy", 0.9886, 0.6763, 0.1551], ["O", 0.3674, 0.7667, 0.1583], ["O", 0.576, 0.4363, 0.2436], ["Dy", 0.5601, 0.9855, 0.8374], ["O", 0.6529, 0.5999, 0.6786], ["O", 0.2115, 0.4746, 0.8961], ["O", 0.5133, 0.1712, 0.7677], ["Dy", 0.7234, 0.4038, 0.647], ["Dy", 0.9766, 0.9797, 0.193], ["O", 0.4316, 0.4863, 0.4141], ["O", 0.215, 0.0449, 0.6059], ["Al", 0.5253, 0.8476, 0.1168], ["O", 0.089, 0.2007, 0.4576], ["Al", 0.7381, 0.8518, 0.6764], ["O", 0.4804, 0.9662, 0.4846], ["O", 0.1794, 0.456, 0.4229], ["O", 0.0815, 0.6549, 0.768], ["O", 0.7953, 0.2529, 0.761], ["O", 0.8707, 0.8084, 0.0421], ["Al", 0.0305, 0.5619, 0.6558], ["Al", 0.7926, 0.6208, 0.7835], ["Dy", 0.0485, 0.3144, 0.3008], ["Al", 0.5647, 0.5252, 0.8893], ["O", 0.7943, 0.0629, 0.1295], ["Al", 0.0401, 0.0747, 0.8165], ["O", 0.3629, 0.2284, 0.5284], ["Dy", 0.9915, 0.8062, 0.8752], ["O", 0.7266, 0.5133, 0.4661], ["O", 0.3393, 0.3279, 0.7303], ["O", 0.4618, 0.9808, 0.0432], ["Dy", 0.1617, 0.8132, 0.5219], ["Al", 0.7847, 0.9847, 0.9911], ["O", 0.2014, 0.3238, 0.1743], ["O", 0.376, 0.7753, 0.8988], ["Al", 0.8762, 0.4729, 0.0107], ["O", 0.6625, 0.8744, 0.9947], ["O", 0.3967, 0.1679, 0.2763]]}, "run_times": ["r²SCAN and HSE06 on the channel's crystal in our DFT code (8 atoms): 8 s on 16 vCPUs (Intel Xeon).", "melt, quench and vibrations of the glass with PET-MAD, 6 runs (110 atoms): 1,160 to 1,350 s each on 4 vCPUs (Intel Xeon).", "r²SCAN relaxation of the glass in our DFT code, 6 runs (110 atoms): 170 to 516 s each on 16 vCPUs (Intel Xeon).", "levels of the glass in our DFT code, once with HSE06 and twice with dielectric-dependent PBE0, 6 runs (110 atoms): 285 to 752 s each on 16 vCPUs (Intel Xeon).", "melt and quench of the insulator on the channel with PET-MAD, 10 runs (280 atoms): 725 to 2,323 s each on 16 vCPUs (AMD EPYC, Intel Xeon).", "r²SCAN relaxation of the stack in our DFT code, 10 runs (376 atoms): 175 to 543 s each on 16 vCPUs (Intel Xeon)."]}